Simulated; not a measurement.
{"formula": "Bi2VO5", "space_group": "Ama2", "property": "electronic permittivity and Born charges", "method": {"name": "HSE06 perturbation theory, with the ions held, on the structure from r²SCAN+U (U = 1 eV on V), in its magnetic order", "program": "dft", "known_error": "In our tests of HSE06 on 15 magnetic insulators, beside four in which it gave no value or didn't finish, the electronic permittivity was typically 6% from the measured one, and no crystal's mean error was much over 10%, except in two compounds of Eu, whose values were 20 and 51% too high."}, "notes": ["The indices and the reflectance, at normal incidence, hold well below the gap and above the vibrations, and the polarisability is by Clausius and Mossotti's relation. A single permittivity is a mean over directions, and the single index and the reflectance follow from the mean electronic permittivity. The principal indices are listed lowest first, and the birefringence is their spread.", "Tensors have x along a and y in the plane of a and b, and a Born tensor is that of the atom at its site's listed position, with a row for each direction of the field. An element's sites are numbered in the structure's order.", "The values leave out spin–orbit coupling.", "The remaining notes are on the crystal's structure and ground state.", "r²SCAN+U can choose the wrong magnetic order, or give one to a crystal that really has none.", "A U can give moments to a compound with one d electron that really has none, as it does the metal SrVO₃, and VO₂, whose ions really pair.", "With a U, an order of the d orbitals can distort a crystal far more than it really does."], "caution": "Some of these results are doubtful; see the notes after them.", "structure": {"cell": {"a": 5.407, "b": 15.204, "c": 16.37}, "sites": [["Bi", "4b", 0.25, 0.0754, 0], ["Bi", "4b", 0.25, 0.0792, 0.3237], ["Bi", "4b", 0.25, 0.1043, 0.6643], ["Bi", "4b", 0.25, 0.412, 0.6656], ["Bi", "4b", 0.25, 0.4143, 0.3231], ["Bi", "4b", 0.25, 0.4181, 0.9978], ["V", "4b", 0.25, 0.2494, 0.4999], ["V", "4b", 0.25, 0.2525, 0.8414], ["V", "4b", 0.25, 0.2641, 0.1622], ["O", "4a", 0, 0, 0.0823], ["O", "4a", 0, 0, 0.2404], ["O", "4a", 0, 0, 0.4023], ["O", "4a", 0, 0, 0.5685], ["O", "4a", 0, 0, 0.7539], ["O", "4a", 0, 0, 0.9208], ["O", "4b", 0.25, 0.1542, 0.1646], ["O", "4b", 0.25, 0.3552, 0.5173], ["O", "4b", 0.25, 0.3567, 0.7985], ["O", "8c", 0.0032, 0.1979, 0.577], ["O", "8c", 0.0026, 0.2452, 0.4102], ["O", "8c", 0.0073, 0.3059, 0.2413]], "relaxed_in": "r²SCAN+U (U = 1 eV on V)", "starting_structure": "a calculated one from the Materials Project"}, "values": {"electronic_permittivity": 5.56, "refractive_index": 2.36, "principal_refractive_indices": [2.303, 2.38, 2.388], "birefringence": 0.085, "reflectance_below_the_gap": 0.163, "electronic_polarisability_Å3_per_formula_unit": 16.1, "electronic_permittivity_tensor": [[5.7, 0, 0], [0, 5.3, 0], [0, 0, 5.66]], "born_charges_e": [{"site": "Bi1", "mean": 4.3, "tensor": [[4.91, 0, 0], [0, 3.75, 0.35], [0, 0.15, 4.24]]}, {"site": "Bi2", "mean": 4.36, "tensor": [[5.23, 0, 0], [0, 3.93, -0.54], [0, -0.34, 3.9]]}, {"site": "Bi3", "mean": 4.78, "tensor": [[4.65, 0, 0], [0, 4.95, 0.01], [0, 0.02, 4.75]]}, {"site": "Bi4", "mean": 5.16, "tensor": [[4.43, 0, 0], [0, 4.63, -0.32], [0, -0.49, 6.42]]}, {"site": "Bi5", "mean": 4.47, "tensor": [[4.24, 0, 0], [0, 4.73, 0.37], [0, 1.08, 4.42]]}, {"site": "Bi6", "mean": 4.23, "tensor": [[4.35, 0, 0], [0, 4.25, -0.35], [0, -0.63, 4.07]]}, {"site": "V1", "mean": 4.6, "tensor": [[4.89, 0, 0], [0, 4.02, -0.71], [0, -0.41, 4.9]]}, {"site": "V2", "mean": 4.95, "tensor": [[5.76, 0, 0], [0, 3.64, -0.08], [0, -0.78, 5.46]]}, {"site": "V3", "mean": 4.01, "tensor": [[4.12, 0, 0], [0, 4.17, 0.56], [0, 0.03, 3.73]]}, {"site": "O1", "mean": -3.03, "tensor": [[-3.03, -0.19, 0], [0.24, -2.64, 0], [0, 0, -3.43]]}, {"site": "O2", "mean": -2.9, "tensor": [[-3.07, -0.03, 0], [0.32, -2.68, 0], [0, 0, -2.97]]}, {"site": "O3", "mean": -2.77, "tensor": [[-3.1, -0.32, 0], [-0.09, -2.16, 0], [0, 0, -3.05]]}, {"site": "O4", "mean": -2.66, "tensor": [[-2.99, 0.7, 0], [0.32, -2.6, 0], [0, 0, -2.4]]}, {"site": "O5", "mean": -2.79, "tensor": [[-3.01, 0.68, 0], [0.31, -2.98, 0], [0, 0, -2.38]]}, {"site": "O6", "mean": -2.87, "tensor": [[-3.02, -0.4, 0], [-0.08, -2.24, 0], [0, 0, -3.36]]}, {"site": "O7", "mean": -2.42, "tensor": [[-1.68, 0, 0], [0, -4.04, 0.07], [0, 0.04, -1.55]]}, {"site": "O8", "mean": -2.28, "tensor": [[-1.44, 0, 0], [0, -3.52, -0.72], [0, -0.88, -1.89]]}, {"site": "O9", "mean": -2.75, "tensor": [[-1.68, 0, 0], [0, -3.58, 1.26], [0, 1.83, -2.98]]}, {"site": "O10", "mean": -2.74, "tensor": [[-3.08, -0.11, 0.66], [-0.26, -2.11, 0.26], [0.7, 0.24, -3.03]]}, {"site": "O11", "mean": -2.82, "tensor": [[-3.79, 0.06, -2.21], [-0.15, -1.53, -0.18], [-1.8, 0.07, -3.14]]}, {"site": "O12", "mean": -2.62, "tensor": [[-2.9, 0.38, 0.16], [0.23, -2.18, -0.15], [0.21, 0, -2.77]]}]}, "ground_state": {"method": "r²SCAN+U", "program": "dft", "energy_above_hull_meV_per_atom": 112, "magnetic_order": "ferromagnetic", "kind_of_order_is_decided_in_this_method": false}, "notes_on_the_results": {"notes": ["Where the gap without exact exchange is narrow or closed, as it is here, HSE06's electronic permittivity can be far off. In our test on PbS, as HSE06 relaxed it, it was 24% too low.", "The structure's stability wasn't tested in HSE06. In r²SCAN+U a vibration at Γ is imaginary, at 159i cm⁻¹.", "The remaining notes are on the crystal's structure and ground state.", "The crystal's relaxation began in space group Cmcm with 48 atoms in the primitive cell, and didn't keep that symmetry.", "The magnetic order is undecided, since an order that lay near or below parallel spins in rougher runs has no final run on this structure.", "The ground state's band edges weren't searched for again with spin–orbit coupling, so its gap with that may be too wide."]}, "run_times": {"this_property": ["HSE06 single point (48 atoms, 12 k-points, spin-polarised): 16 min on 16 vCPUs (AMD EPYC).", "HSE06 DFPT permittivity and Born charges with their ground state (48 atoms, 12 k-points, further k-points of its own for the field's response, spin-polarised): 20 min on 32 vCPUs (AMD EPYC).", "Together these used 15 vCPU-hours."]}}